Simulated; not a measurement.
{"formula": "KNaMnH9", "space_group": "Pnma", "property": "band gap", "method": {"name": "HSE06, without phonons or spin–orbit coupling, but for the values that name the coupling", "program": "dft", "known_error": "In our tests on eight compounds of Cr, Fe, Co or Ni without moments, HSE06's gap was always wider than the measured one, by 0.5 to 2.3 eV, about as much as it lay above plain r²SCAN's."}, "notes": ["HSE06's band edges were sought on its k-mesh, at points where the ground state's bands lie at or near their edges, and where its own levels pointed to a narrower gap. So a place that symmetry doesn't fix is usually taken from those bands, and is only rough.", "Coordinates of k are in the reciprocal axes of the conventional cell."], "structure": {"cell": {"a": 8.806, "b": 5.235, "c": 9.65}, "sites": [["K", "4c", 0.0273, 0.25, 0.1749], ["Na", "4c", 0.1355, 0.25, 0.5741], ["Mn", "4c", 0.2726, 0.25, 0.8828], ["H", "4c", 0.1025, 0.25, 0.8612], ["H", "4c", 0.3318, 0.25, 0.0313], ["H", "4c", 0.3725, 0.25, 0.7556], ["H", "8d", 0.1015, 0.5471, 0.3956], ["H", "8d", 0.1932, 0.0414, 0.9686], ["H", "8d", 0.2269, 0.0422, 0.7789]], "relaxed_in": "r²SCAN", "starting_structure": "a guess, made by putting other elements into another crystal's structure, and relaxing or resizing it with learned potentials"}, "values": {"band_gap_eV": 5.53, "gap_type": "indirect", "valence_top_at": "zone-boundary point k = (0, 0.5, 0)", "conduction_bottom_at": "Γ", "least_direct_gap_eV": 5.68, "least_direct_gap_at": "near k = (0, 0.4, 0)", "band_gap_with_spin_orbit_eV": 5.53}, "ground_state": {"method": "r²SCAN", "program": "dft", "energy_above_hull_meV_per_atom": 0, "band_gap_eV": 4.52, "magnetic_order": "none"}, "notes_on_the_results": {"notes": ["Spin–orbit coupling doesn't change the gap in r²SCAN on this structure, and so is taken not to change HSE06's."]}, "run_times": {"this_property": ["HSE06 single point with band energies (48 atoms, 18 k-points, bands at 8 k-points): 44 s on 16 vCPUs (Intel Xeon).", "r²SCAN+SOC single point with band energies (48 atoms, 24 k-points, with a search for the band edges over many further k-points): 17 s on 16 vCPUs (Intel Xeon).", "Together these used 16 vCPU-minutes.", "Of these, the runs added for a study of the band edges with spin–orbit coupling (methods run: r²SCAN+SOC) used 4.5 vCPU-minutes.", "A calculation may also rest on runs that weren't added for it."]}}